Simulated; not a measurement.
{"formula": "BaSc2Bi2O", "space_group": "P4/mmm", "property": "plasma frequency and Fermi velocity", "method": {"name": "r²SCAN+rVV10", "program": "The DFT code and BoltzTraP2 26.3.1", "known_error": "In our tests on 28 metals, its plasma frequencies missed the measured ones by 13% in the median and were mostly too high, most of all in the magnets Fe and FeSn, at 1.7 and 2.6 times the measured."}, "notes": ["BoltzTraP2 interpolated the bands from 816 irreducible k-points. The sums over the Fermi surface are at 300 K, without spin–orbit coupling. The plasma frequency is Drude's, unscreened. All electrons are taken to have one mean free path λ, which isn't calculated. Correlations that make electrons heavier are left out."], "values": {"plasma_frequency_eV": 1.8, "rms_fermi_velocity_1e5_m_per_s": 4.66, "resistivity_times_mean_free_path_1e-16_ohm_m2": 74.7, "lowest_plasma_frequency_eV": 1.41, "highest_plasma_frequency_eV": 2.39, "resistivity_times_mean_free_path_along_best_axis_1e-16_ohm_m2": 52.6, "resistivity_times_mean_free_path_along_worst_axis_1e-16_ohm_m2": 94.6}, "structure": {"cell": {"a": 4.385, "c": 8.049}, "sites": [["Ba", "1a", 0, 0, 0], ["Sc", "2e", 0, 0.5, 0.5], ["Bi", "2h", 0.5, 0.5, 0.2387], ["O", "1b", 0, 0, 0.5]], "relaxed_in": "r²SCAN+rVV10", "starting_structure": "a calculated one, made by putting other elements into a structure from the Materials Project or the Crystallography Open Database and relaxing it with the learned potential PET-OMat"}, "ground_state": {"method": "r²SCAN+rVV10", "program": "dft", "energy_above_hull_meV_per_atom": 24, "magnetic_order": "none"}, "notes_on_the_results": {"notes": ["The plasma frequency is 1.41 eV in the ab plane and 2.39 along c, with a root mean square of 1.80. On their own k-mesh, these sums have 0.15 states per eV and atom at the Fermi level.", "The resistivity times λ is 94.6 × 10⁻¹⁶ Ω m² in the ab plane and 52.6 along c, with a harmonic mean of 74.7."]}, "run_times": {"this_property": ["r²SCAN+rVV10 single point with band energies (6 atoms, 294 k-points, bands at 60 k-points): 12 s on 4 vCPUs (AMD EPYC).", "r²SCAN+rVV10 single point with band energies, 6 runs (6 atoms, 294 k-points): from 5 s (bands at 140 k-points) to 12 s (bands at 816 k-points) on 16 vCPUs (AMD EPYC), summing to 50 s.", "BoltzTraP2, band interpolation and Boltzmann transport, 4 runs (6 atoms, 5 bands): from 3 s (324 irreducible k-points) to 8 s (816 irreducible k-points) on 4 vCPUs (AMD EPYC), summing to 19 s.", "Together these used 15 vCPU-minutes."]}}